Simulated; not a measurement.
{"formula": "YMg3Cu8", "space_group": "R3m", "property": "Bader charges", "method": {"name": "r²SCAN, with Bader's analysis of the density", "program": "our DFT code", "known_error": "In our tests on over 100 crystals, our DFT code's and VASP's mean charges of an element differed by 0.01 e in the median, and by about 0.3 e at most, in perchlorates, where our DFT code's match a calculation with all the electrons."}, "notes": ["Sites are numbered by element in the order of the structure's list, and are given only where an element's atoms differ by 0.05 e or more.", "A Bader charge is not an oxidation state: in a salt it's usually smaller, and in an alloy it also counts how the atoms share the space.", "Our own script averages the atoms' charges, and gives any maximum of the density on a bond between two like atoms of a non-metal or metalloid to those atoms.", "Electrons between the atoms, as in an electride, count as an atom's unless the density has a maximum there."], "structure": {"cell": {"a": 4.975, "c": 24.713}, "sites": [["Y", "3a", 0, 0, 0], ["Mg", "3a", 0, 0, 0.1283], ["Mg", "3a", 0, 0, 0.4968], ["Mg", "3a", 0, 0, 0.6163], ["Cu", "3a", 0, 0, 0.3107], ["Cu", "3a", 0, 0, 0.8118], ["Cu", "9b", 0.1668, 0.8332, 0.3967], ["Cu", "9b", 0.1674, 0.8326, 0.8936]], "relaxed_in": "r²SCAN", "starting_structure": "a calculated one from the Alexandria database"}, "values": {"mean_charges_e": {"Y": 1.55, "Mg": 1.54, "Cu": -0.77}, "charges_of_unlike_sites_e": {"Cu1": -0.8, "Cu2": -0.76, "Cu3": -0.72, "Cu4": -0.81}, "mean_basin_volumes_Å3": {"Y": 15.2, "Mg": 6.4, "Cu": 17.8}}, "ground_state": {"method": "r²SCAN", "program": "our DFT code", "energy_above_hull_meV_per_atom": 11, "magnetic_order": "none"}, "run_times": {"this_property": ["Our DFT code, r²SCAN single point with Bader charges (12 atoms, 500 k-points): 66 s on 4 vCPUs (AMD EPYC)."]}}